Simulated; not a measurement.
{"formula": "AgZn3Al3", "space_group": "P6_3/m", "property": "Bader charges", "method": {"name": "r²SCAN, with Bader's analysis of the density", "program": "our DFT code", "known_error": "In our tests on over 100 crystals, our DFT code's and VASP's mean charges of an element differed by 0.01 e in the median, and by about 0.3 e at most, in perchlorates, where our DFT code's match a calculation with all the electrons."}, "notes": ["A Bader charge is not an oxidation state: in a salt it's usually smaller, and in an alloy it also counts how the atoms share the space.", "Our own script averages the atoms' charges, and gives any maximum of the density on a bond between two like atoms of a non-metal or metalloid to those atoms.", "Electrons between the atoms, as in an electride, count as an atom's unless the density has a maximum there."], "structure": {"cell": {"a": 7.285, "c": 4.749}, "sites": [["Ag", "2c", "1/3", "2/3", 0.25], ["Zn", "6h", 0.4775, 0.0988, 0.25], ["Al", "6h", 0.0488, 0.8077, 0.25]], "relaxed_in": "r²SCAN", "starting_structure": "a calculated one from the Alexandria database"}, "values": {"mean_charges_e": {"Ag": -0.61, "Zn": -0.2, "Al": 0.4}, "mean_basin_volumes_Å3": {"Ag": 19.3, "Zn": 15.6, "Al": 14.3}}, "ground_state": {"method": "r²SCAN", "program": "our DFT code", "energy_above_hull_meV_per_atom": 77, "magnetic_order": "none"}, "run_times": {"this_property": ["Our DFT code, r²SCAN single point with Bader charges (14 atoms, 539 k-points): 13 s on 16 vCPUs (AMD EPYC)."]}}